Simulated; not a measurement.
{"formula": "C15H13Cl3N4O3S", "space_group": "P-1", "property": "relaxed structure and formation energy", "method": {"name": "r²SCAN+rVV10", "program": "dft", "known_error": "On molecular and organic crystals with hydrogen in our tests, none with a Hubbard U, it put 14 formation energies 0.1 eV per atom below their measured enthalpies, and made volumes 5% too small, on average. Its competing phases and elements may have used any of our builds. Put on one zero, their energies agreed within 0.13 meV per atom in nine of ten, but about one magnetic run in fifty ended in another state."}, "notes": ["The hull is built from a list of measured and predicted phases of these elements, in the same method. Most of those were relaxed by a learned potential and then loosely by DFT, which in a few left the potential's cell as it was.", "The formation energy leaves out zero-point energy, which matters with so much hydrogen, and in our tests those of compounds rich in N–H bonds lay 0.06 to 0.19 eV per atom below their measured enthalpies.", "The cohesive energy is relative to free atoms, and not to free molecules.", "An organic compound can lie far above the hull and still keep, since its bonds change only over high barriers.", "The groups are judged by their atoms' distances, and leave out bonds to metals.", "A label such as C1 counts that element's sites, in the structure's order.", "The formation energy is relative to graphite, H₂ molecules, O₂ molecules, N₂ molecules, orthorhombic S₈ and Cl₂ molecules.", "Our list of phases has no other structure of this formula, so none was compared.", "In a crystal of molecules, the gap in r²SCAN+rVV10 was typically 35 to 45% narrower than by G₀W₀ in our tests."], "values": {"formation_energy_eV_per_atom": -0.197, "energy_above_hull_meV_per_atom": 308, "cohesive_energy_eV_per_atom": 4.83, "band_gap_eV": 2.55, "gap_is_direct": true, "least_direct_gap_eV": 2.55, "density_g_per_cm3": 1.63, "volume_Å3_per_atom": 11.39, "magnetic_order": "none", "covalent_groups_of_non_metals_per_formula_unit": {"C15H13Cl3N4O3S": 1}, "dimensions_of_bonding": 0, "is_polar": false, "nearest_neighbours_Å": {"H–N": 1.01, "C–H": 1.08, "C–O": 1.23, "C–N": 1.32, "C–C": 1.38, "C–S": 1.65, "C–Cl": 1.73}, "neighbours": {"C1": "2 N at 1.36 and 1.39 Å (113° apart) and 1 S at 1.65 Å", "C2 and C4": "2 C at 1.39 to 1.40 Å (121° apart) and 1 Cl at 1.73 to 1.74 Å", "C3 and C11": "1 N at 1.33 to 1.37 Å, 1 O at 1.23 to 1.33 Å and 1 C at 1.40 to 1.52 Å", "C5": "1 O at 1.35 Å and 2 C at 1.39 and 1.40 Å", "C6, C7, C9 and C10": "1 H at 1.08 Å and 2 C at 1.38 to 1.40 Å (C–C–C 114 to 121°)", "C8": "3 N (1 at 1.32, 1 at 1.34 and 1 at 1.39 Å)", "C12": "1 N at 1.33 Å, 1 C at 1.38 Å (N–C–C 125°) and 1 Cl at 1.73 Å", "C13": "1 H at 1.09 Å, 1 O at 1.43 Å and 2 C at 1.52 Å", "C14": "3 H at 1.09 Å and 1 O at 1.44 Å", "C15": "3 H at 1.09 Å and 1 C at 1.52 Å", "H1": "1 N at 1.01 Å, facing 1 Cl at 3.18 Å (N–H···Cl 171°, beyond van der Waals contact), with 1 O to the side at 2.02 Å (N–H···O 109°)", "H2, H3, H5, H6, H7, H8, H9, H10, H11, H12 and H13": "1 C at 1.08 to 1.09 Å", "H4": "1 N at 1.03 Å, facing 1 O at 1.78 Å (N–H···O 139°)", "O1 and O2": "2 C at 1.33 to 1.44 Å (116 to 119° apart)", "O3": "1 C at 1.23 Å", "N1 and N4": "2 C at 1.32 to 1.34 Å (114 to 116° apart)", "N2 and N3": "1 H at 1.01 to 1.03 Å and 2 C at 1.36 to 1.39 Å (C–N–C 129 to 130°)", "S": "1 C at 1.65 Å", "Cl1, Cl2 and Cl3": "1 C at 1.73 to 1.74 Å"}, "lowest_mixture_of_other_formulas": [{"formula": "NH4Cl", "space_group": "P-43m", "share_of_atoms": 0.462, "formation_energy_eV_per_atom": -0.706, "structure_is_from": "the Materials Project"}, {"formula": "C", "share_of_atoms": 0.333}, {"formula": "C3H3O3N3", "space_group": "C2/c", "share_of_atoms": 0.103, "formation_energy_eV_per_atom": -0.711, "structure_is_from": "the Materials Project"}, {"formula": "CO2", "space_group": "Pa-3", "share_of_atoms": 0.077, "formation_energy_eV_per_atom": -1.384, "structure_is_from": "the Materials Project"}, {"formula": "S", "share_of_atoms": 0.026}], "energy_above_that_mixture_meV_per_atom": 308}, "structure": {"cell": {"a": 7.733, "b": 10.055, "c": 12.46, "alpha": 107.96, "beta": 104.45, "gamma": 90.54}, "sites": [["C", "2i", 0.0096, 0.2799, 0.0015], ["C", "2i", 0.046, 0.712, 0.579], ["C", "2i", 0.0457, 0.9891, 0.8042], ["C", "2i", 0.0755, 0.446, 0.3439], ["C", "2i", 0.0975, 0.5342, 0.7143], ["C", "2i", 0.1026, 0.3577, 0.4115], ["C", "2i", 0.1076, 0.9816, 0.2687], ["C", "2i", 0.1203, 0.1505, 0.142], ["C", "2i", 0.2185, 0.6952, 0.6363], ["C", "2i", 0.2438, 0.6067, 0.704], ["C", "2i", 0.2549, 0.3677, 0.9357], ["C", "2i", 0.2648, 0.0491, 0.2708], ["C", "2i", 0.282, 0.4232, 0.8402], ["C", "2i", 0.3588, 0.0132, 0.8848], ["C", "2i", 0.3762, 0.3204, 0.7611], ["H", "2i", -0.0134, 0.3752, 0.8774], ["H", "2i", 0.1026, 0.9125, 0.3195], ["H", "2i", 0.2374, 0.344, 0.4556], ["H", "2i", 0.2668, 0.2662, 0.0805], ["H", "2i", 0.333, 0.751, 0.629], ["H", "2i", 0.3013, 0.2172, 0.7242], ["H", "2i", 0.3446, 0.0392, 0.9735], ["H", "2i", 0.3792, 0.5961, 0.7492], ["H", "2i", 0.3631, 0.5239, 0.8857], ["H", "2i", 0.3734, 0.9014, 0.8516], ["H", "2i", 0.3873, 0.3578, 0.6895], ["H", "2i", 0.4716, 0.0759, 0.882], ["H", "2i", 0.5106, 0.3118, 0.8112], ["O", "2i", 0.1087, 0.4448, 0.7769], ["O", "2i", 0.2036, 0.0486, 0.8103], ["O", "2i", 0.3842, 0.3428, 0.0044], ["N", "2i", 0.0402, 0.9062, 0.8682], ["N", "2i", 0.0805, 0.3464, 0.9367], ["N", "2i", 0.1374, 0.2361, 0.0761], ["N", "2i", 0.2774, 0.1339, 0.2096], ["S", "2i", 0.2107, 0.7351, 0.0215], ["Cl", "2i", -0.0145, 0.1767, 0.5052], ["Cl", "2i", 0.2583, 0.5334, 0.3297], ["Cl", "2i", 0.463, 0.0236, 0.361]], "relaxed_in": "r²SCAN+rVV10", "before_relaxation": {"source": "a measured one from the Crystallography Open Database", "space_group": "P-1", "cell": {"a": 7.939, "b": 10.183, "c": 12.764, "alpha": 105.3, "beta": 105.73, "gamma": 90.7}, "sites": [["C", "2i", 0.0107, 0.2755, 0.0003], ["C", "2i", 0.0313, 0.7086, 0.5789], ["C", "2i", 0.0405, 0.9872, 0.8015], ["C", "2i", 0.0785, 0.4483, 0.3423], ["C", "2i", 0.0912, 0.5384, 0.7181], ["C", "2i", 0.1087, 0.3628, 0.4124], ["C", "2i", 0.11, 0.9839, 0.2718], ["C", "2i", 0.1219, 0.1489, 0.1438], ["C", "2i", 0.1994, 0.6983, 0.6376], ["C", "2i", 0.2293, 0.6139, 0.708], ["C", "2i", 0.2508, 0.3727, 0.9417], ["C", "2i", 0.2627, 0.0477, 0.2726], ["C", "2i", 0.2778, 0.4314, 0.8501], ["C", "2i", 0.3498, 0.0112, 0.8811], ["C", "2i", 0.3751, 0.3391, 0.7789], ["H", "2i", 0.0041, 0.376, 0.8912], ["H", "2i", 0.1067, 0.9258, 0.3166], ["H", "2i", 0.2225, 0.3541, 0.453], ["H", "2i", 0.2429, 0.2638, 0.085], ["H", "2i", 0.2928, 0.7476, 0.6302], ["H", "2i", 0.3082, 0.2519, 0.7431], ["H", "2i", 0.3413, 0.0368, 0.9574], ["H", "2i", 0.3436, 0.6076, 0.7493], ["H", "2i", 0.3462, 0.5205, 0.8854], ["H", "2i", 0.3583, 0.9144, 0.8574], ["H", "2i", 0.3921, 0.3792, 0.722], ["H", "2i", 0.4524, 0.059, 0.878], ["H", "2i", 0.4873, 0.327, 0.8261], ["O", "2i", 0.1065, 0.451, 0.7843], ["O", "2i", 0.1951, 0.0461, 0.8068], ["O", "2i", 0.3779, 0.3484, 0.011], ["N", "2i", 0.036, 0.9066, 0.867], ["N", "2i", 0.0807, 0.3453, 0.9387], ["N", "2i", 0.1372, 0.2334, 0.0768], ["N", "2i", 0.2757, 0.1315, 0.2104], ["S", "2i", 0.2033, 0.744, 0.0273], ["Cl", "2i", 0.0076, 0.1836, 0.5098], ["Cl", "2i", 0.253, 0.5391, 0.3288], ["Cl", "2i", 0.459, 0.0212, 0.3618]]}}, "measured": ["Measured at 298 K: a = 7.939 Å, b = 10.183 Å, c = 12.764 Å, α = 105.30°, β = 105.73° and γ = 90.70° (Liu et al., Acta Crystallographica E, 2006; COD 2207873). The relaxed volume is 6.9% smaller. In the measured cell, the relaxed fractional coordinates put every atom but H within 0.26 Å of its measured place, and every H within 0.41 Å. A measured place of H is often rough, above all where it was found with X-rays, which hardly see H and put it too near the atom that it is bonded to."], "notes_on_the_results": {"notes": ["DFT reaches this structure both by itself and after a learned potential has taken the relaxation's first steps. No distortion of lower symmetry was looked for, except any that an order of spins or orbitals brings, so the crystal may be unstable against one.", "Its volume ends 7% smaller than in the measured structure from which it began. The calculation leaves out thermal and zero-point expansion.", "The strongest bonds, judged by their lengths, form separate C₁₅H₁₃O₃N₄SCl₃ groups, and the shortest contact between those is H–O at 2.23 Å. Between atoms other than H it is C–O at 3.08 Å.", "No moments survive from a start with parallel spins.", "The band gap is direct, at the zone-boundary point k = (0, 0.5, −0.5). The valence bands are as high at the zone-boundary point k = (0.5, 0, 0), to within 0.01 eV. Here k is in the reciprocal axes of the conventional cell."]}, "run_times": {"relaxation_and_ground_state": ["The learned potential PET-MAD, first guess at the structure, which DFT may not use (78 atoms): 50 s on 4 vCPUs (AMD EPYC).", "r²SCAN+rVV10 single point, 2 runs (78 atoms, 12 k-points, spin-polarised): 19 to 29 s each on 16 vCPUs (Intel Xeon).", "r²SCAN+rVV10 relaxation, 4 runs (78 atoms): from 17 s (12 k-points, 2 steps) to 54 s (12 k-points, 14 steps) on 16 vCPUs (Intel Xeon), summing to 2.9 min.", "r²SCAN+rVV10 single point with band energies, 2 runs (78 atoms, 12 k-points): 22 s (bands at 22 k-points) and 38 s (bands at 75 k-points) on 16 vCPUs (Intel Xeon).", "Together these used 78 vCPU-minutes."]}}